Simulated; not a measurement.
{"formula": "MgIr2Ga", "space_group": "P4/mmm", "property": "relaxed structure and formation energy", "method": {"name": "r²SCAN", "program": "our DFT code", "known_error": "On alloys and other crystals with few anions or none in our tests, it missed measured formation enthalpies by 0.05 eV per atom and volumes by 1.5% on average. Its competing phases and elements may have used any of our builds. Put on one zero, their energies agreed within 0.13 meV per atom in nine of ten, but about one magnetic run in fifty ended in another state."}, "notes": ["A learned potential took the relaxation's first steps, and DFT finished it. No distortion of lower symmetry was looked for, except any that an order of spins or orbitals brings, so the crystal may be unstable against one.", "The values with spin–orbit coupling rest on a further run, with no atom moved. All the others leave it out. In our tests on six compounds, our DFT code and VASP differed by 0.01 eV per atom on average in the coupling's effect on the formation energy.", "In our tests the cohesive energies of 22 transition metals missed by 0.4 eV per atom on average, and a compound carries its elements' errors in proportion.", "The states at the Fermi level are averaged over about 0.1 eV.", "The formation energy is relative to hcp Mg, fcc Ir and α-Ga."], "structure": {"cell": {"a": 4.291, "c": 3.053}, "sites": [["Mg", "1a", 0, 0, 0], ["Ir", "2e", 0, 0.5, 0.5], ["Ga", "1c", 0.5, 0.5, 0]], "relaxed_in": "r²SCAN", "before_relaxation": {"source": "a calculated one from the Open Quantum Materials Database", "space_group": "P4/mmm", "cell": {"a": 4.331, "c": 3.078}, "sites": [["Mg", "1a", 0, 0, 0], ["Ir", "2e", 0, 0.5, 0.5], ["Ga", "1c", 0.5, 0.5, 0]]}}, "values": {"formation_energy_eV_per_atom": -0.512, "energy_above_hull_meV_per_atom": 0, "cohesive_energy_eV_per_atom": 5.21, "band_gap_eV": 0.0, "states_at_fermi_level_per_eV_per_atom": 0.24, "unenhanced_sommerfeld_coefficient_mJ_per_K2_per_mol_of_atoms": 0.56, "density_g_per_cm3": 14.14, "volume_Å3_per_atom": 14.05, "magnetic_order": "none", "formation_energy_with_spin_orbit_eV_per_atom": -0.482, "band_gap_with_spin_orbit_eV": 0.0, "states_at_fermi_level_with_spin_orbit_per_eV_per_atom": 0.27, "dimensions_of_bonding": 3, "is_polar": false, "nearest_neighbours_Å": {"Ir–Ga": 2.63, "Mg–Ir": 2.63}, "neighbours": {"Mg": "8 Ir at 2.63 Å, 4 Ga at 3.03 Å and 2 Mg at 3.05 Å", "Ir": "4 Mg at 2.63 Å, 4 Ga at 2.63 Å and 6 Ir (4 at 3.03 and 2 at 3.05 Å)", "Ga": "8 Ir at 2.63 Å, 4 Mg at 3.03 Å and 2 Ga at 3.05 Å"}, "lowest_mixture_of_other_formulas": [{"formula": "MgIr4Ga3", "space_group": "R-3m", "share_of_atoms": 0.545, "formation_energy_eV_per_atom": -0.534, "structure_is_by_analogy": true}, {"formula": "Mg2Ir3", "space_group": "C2/m", "share_of_atoms": 0.227, "formation_energy_eV_per_atom": -0.377, "structure_is_from": "the Materials Project"}, {"formula": "Mg2Ir2Ga", "space_group": "P4/mbm", "share_of_atoms": 0.227, "formation_energy_eV_per_atom": -0.523, "structure_is_from": "OQMD"}], "energy_above_that_mixture_meV_per_atom": -16}, "notes_on_the_results": {"notes": ["The hull is built from a list of measured and predicted phases of these elements, in the same method. Most of those were relaxed by a learned potential and then loosely by DFT, which in a few left the potential's cell as it was. Where a further search of such a phase's structure and magnetic order ended lower and lowers the hull, that result counts.", "Another structure of this formula, one from the Materials Project in space group Fm-3m, lies 2 meV per atom above the crystal, which counts as a tie, and has nearly the same volume.", "No lower state came from starting with parallel spins."]}, "run_times": {"relaxation_and_ground_state": ["The learned potential PET-MAD, first guess at the structure, which DFT may not use (4 atoms): 18 s on 4 vCPUs (AMD EPYC).", "Our DFT code, r²SCAN single point, 4 runs (4 atoms): from 5 s (512 k-points, light settings) to 8 s (512 k-points, spin-polarised, light settings) on 4 vCPUs (AMD EPYC), summing to 26 s.", "Our DFT code, r²SCAN relaxation (4 atoms, 648 k-points, 4 steps): 12 s on 4 vCPUs (AMD EPYC).", "Our DFT code, r²SCAN relaxation (4 atoms, 3,630 k-points, 6 steps): 11 s on 16 vCPUs (AMD EPYC).", "Our DFT code, r²SCAN single point with band energies (4 atoms, 784 k-points, bands at 344 k-points): 11 s on 4 vCPUs (AMD EPYC).", "Our DFT code, r²SCAN single point with density of states (4 atoms, 2,662 k-points): 17 s on 4 vCPUs (AMD EPYC).", "Our DFT code, r²SCAN+SOC single point with density of states (4 atoms, 2,662 k-points): 16 s on 16 vCPUs (AMD EPYC).", "Together these used 13 vCPU-minutes."]}}